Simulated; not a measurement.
{"formula": "NaCuZrS3", "space_group": "Cmcm", "property": "point defect", "of": {"defect": "interstitial S"}, "method": {"name": "HSE06 supercell at one k-point, with the atoms held where r²SCAN left them after a search in PBEsol, and corrected for its size", "program": "VASP 6.6.1, with our DFT code for the band gap and the permittivities, and pydefect 0.10.1 for the correction"}, "notes": ["Charges from 0 to −2 were calculated, in a supercell of 60 atoms whose images lie 9.8 Å apart. There, at one mean-value k-point, away from Γ, VASP relaxed nine defect structures with PBEsol, and then, with r²SCAN, the best at each charge that the defect held. A relaxation stops, often at its first step in the second functional, once it is predicted to gain under 4 meV more in the first or 8 meV in the second, and that gain is counted. One that runs out of steps may have up to 50 meV left. The size correction (after Kumagai and Oba) uses a static permittivity of 10 to 69 by axis.", "Only its likeliest places were calculated, so a lower one may have been missed. Only the nearest neighbours are listed, so longer bonds may be left out.", "The remaining notes are on the crystal's structure and ground state.", "r²SCAN puts Cu's and Ag's filled d levels too high, so such a compound's gap is typically 0.6 to 1.1 eV too narrow, and can close."], "values": {"host_band_gap_eV": 1.4, "stable_charges": [0], "further_charges_may_be_stable": true, "transition_levels": []}, "structure": {"cell": {"a": 3.704, "b": 12.969, "c": 9.782}, "sites": [["Na", "4c", 0, 0.2501, 0.25], ["Cu", "4c", 0, 0.5302, 0.25], ["Zr", "4a", 0, 0, 0], ["S", "4c", 0, 0.9229, 0.25], ["S", "8f", 0, 0.3693, 0.5604]], "relaxed_in": "r²SCAN", "starting_structure": "a calculated one from the Materials Project"}, "ground_state": {"method": "r²SCAN", "program": "our DFT code", "energy_above_hull_meV_per_atom": 0, "magnetic_order": "none"}, "notes_on_the_results": {"notes": ["VASP then ran HSE06 on three of the defect's structures and on the perfect cell, with the atoms held. Those are the states that were stable in r²SCAN or might become so, and the hybrid hasn't tested any other charge. The valence-band top is the perfect cell's highest level, moved by r²SCAN's step from its k-point to the true top, and the gap of 1.4 eV is HSE06's by our DFT code.", "The defect is neutral at every Fermi level, with no level found in the gap. No positive state was found to be stable in the gap. No negative state was found to be stable in the gap (though the crossing (0/−1) lies only 0.22 eV inside the conduction band).", "Counting from the valence-band top, the study from r²SCAN's energies, in the same gap, has no level in the gap.", "At a charge of 0, it has 1 S at 2.05 Å.", "No run was made at a positive charge, since the search stops where PBEsol shows no level of the defect's own for more holes, so such a state isn't ruled out."], "on_the_method": {"known_error": "This sort of defect wasn't checked systematically, but donors' levels deeper than 0.1 eV were 0.3 eV from measured ones on average, and anion vacancies' 0.5 eV."}}, "run_times": {"this_property": ["Our DFT code, r²SCAN single point (12 atoms, 48 k-points): 5 s on 4 vCPUs (AMD EPYC).", "Our DFT code, HSE06 single point with band energies (12 atoms, 96 k-points, bands at 1 k-point): 95 s on 16 vCPUs (AMD EPYC).", "Our DFT code, r²SCAN single point with band energies (12 atoms, 96 k-points, bands at 4 k-points): 12 s on 4 vCPUs (AMD EPYC).", "Our DFT code, r²SCAN DFPT Γ-point phonons, permittivity and Born charges with their ground state (12 atoms, 120 k-points, 675-point k-mesh for the density and further k-points of its own for the field's response): 2.2 min on 16 vCPUs (AMD EPYC).", "pydefect, finite-size charge corrections, 8 runs: 3 s each on 4 vCPUs (AMD EPYC), summing to 24 s.", "Its runs, timed or not, include those on the perfect crystal, and the semilocal search for the defect's structures."]}}